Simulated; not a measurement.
{"formula": "ScO(OH)", "space_group": "Pnma", "property": "orbital make-up of the electronic states", "method": {"name": "r²SCAN, with Löwdin's projections of the states", "program": "our DFT code", "known_error": "In our tests on 61 crystals, our DFT code and VASP agreed within 0.05 eV on a centre and 1 point on a share nine times in ten, but another choice of orbitals often changes a share by 10 to 60% of itself, and typically moves a centre by 0.1 eV, or by 0.3 for an early metal's d and 0.7 for a metal's p."}, "notes": ["Our DFT code projects the states on free atoms' orbitals, made orthogonal by Löwdin's method, and our own script averages over energy, so counts and shares are approximate.", "A shell's centre is the mean energy of the middle 80% of its filled states, over all its element's atoms, and its marks are the means around their 10% and 90% points. Its count includes its share of the bonds, so a formally empty shell has one too.", "What a shell has below the lowest energy that is counted, as in the 2s bands of N, O and F, is left out, so its count can be short.", "Energies are from the valence-band top, and states are counted down to −12 eV. A shell may have gaps between its marks, so its centre is a mean and needn't be a level. Weight in a distant band can pull a mark far out, and the centre too.", "The shares of the highest filled and the lowest empty state are means over any states that are degenerate with them. Those within 0.3 eV can differ, since a flatter band nearby can outweigh that state.", "The rest of the states lies in shells that aren't named, such as most elements' outer s, or in no orbital, as between the atoms. Most metals' empty p shells aren't projected on, so their neighbours' counts and shares take in part of that weight.", "The d shell of Sc is wide enough to take in part of the neighbours' states, so its weight in the filled states can be too high.", "The remaining notes are on the crystal's structure and ground state.", "The gap in r²SCAN is typically 20 to 30% too narrow, by our tests."], "values": {"filled_shells": {"Sc 3d": {"electrons_per_atom": 1.2, "centre_eV": -2.1, "lower_mark_eV": -4.4, "upper_mark_eV": -0.9}, "O 2p": {"electrons_per_atom": 5.0, "centre_eV": -1.91, "lower_mark_eV": -5.0, "upper_mark_eV": -0.5}, "H 1s": {"electrons_per_atom": 0.3, "centre_eV": -5.5, "lower_mark_eV": -6.1, "upper_mark_eV": -3.9}}, "shares_within_0.3_eV_of_the_valence_band_top_percent": {"O 2p": 96, "Sc 3d": 3, "the rest": 1}, "shares_within_0.3_eV_of_the_conduction_band_bottom_percent": {"Sc 3d": 90, "O 2p": 6, "the rest": 4}, "shares_of_the_highest_filled_state_percent": {"O 2p": 98, "the rest": 1}, "shares_of_the_lowest_empty_state_percent": {"Sc 3d": 92, "O 2p": 4, "the rest": 4}}, "structure": {"cell": {"a": 10.304, "b": 3.213, "c": 4.781}, "sites": [["Sc", "4c", 0.1456, 0.25, 0.0681], ["O", "4c", 0.3046, 0.25, 0.8108], ["O", "4c", 0.4416, 0.25, 0.3084], ["H", "4c", 0.4111, 0.25, 0.1138]], "relaxed_in": "r²SCAN", "starting_structure": "a calculated one from the Materials Project"}, "ground_state": {"method": "r²SCAN", "program": "our DFT code", "energy_above_hull_meV_per_atom": 0, "magnetic_order": "none"}, "run_times": {"this_property": ["Our DFT code, r²SCAN single point with density of states (16 atoms, 144 k-points, 1,224-point k-mesh for the density of states): 21 s on 16 vCPUs (Intel Xeon)."]}}